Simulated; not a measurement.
{"formula": "C12H12N4NiO4", "space_group": "Fddd", "property": "band gap", "method": {"name": "HSE06, without phonons or spin–orbit coupling", "program": "dft", "known_error": "In our tests on 44 magnetic insulators of 3d metals, HSE06 missed the measured gap, mostly an edge of absorption, by 0.7 eV on average, and was usually too wide."}, "notes": ["Whether the gap is direct is judged in the zone of the magnetic cell, which is twice as large as the crystal's primitive cell and folds its bands.", "Excitations within a partly filled d shell can absorb light far below this gap.", "The remaining notes are on the crystal's structure and ground state.", "r²SCAN+rVV10 can choose the wrong magnetic order, or give one to a crystal that really has none."], "structure": {"origin_choice": 2, "cell": {"a": 5.409, "b": 16.546, "c": 29.26}, "sites": [["Ni", "8a", 0.125, 0.125, 0.125], ["C", "16f", 0.125, 0.5782, 0.125], ["C", "16g", 0.125, 0.125, 0.2918], ["C", "32h", 0.0279, 0.0601, 0.2663], ["C", "32h", 0.034, 0.0626, 0.2194], ["O", "32h", 0.0814, 0.2935, 0.8754], ["N", "16g", 0.125, 0.125, 0.0549], ["N", "16g", 0.125, 0.125, 0.3377], ["H", "32h", 0.0339, 0.262, 0.4495], ["H", "32h", 0.0825, 0.0739, 0.3551], ["H", "32h", 0.045, 0.2573, 0.5335]], "relaxed_in": "r²SCAN+rVV10", "starting_structure": "a measured one from the Crystallography Open Database"}, "values": {"band_gap_eV": 3.66, "gap_type": "direct", "least_direct_gap_eV": 3.66}, "ground_state": {"method": "r²SCAN+rVV10", "program": "dft", "energy_above_hull_meV_per_atom": 154, "band_gap_eV": 2.46, "magnetic_order": "antiferromagnetic"}, "run_times": {"this_property": ["HSE06 single point with band energies (132 atoms, 4 k-points, bands at 1 k-point, spin-polarised): 97 s on 32 vCPUs (AMD EPYC)."]}}